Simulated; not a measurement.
{"formula": "Tl2PbCl2F2", "space_group": "I4/mmm", "property": "effective masses", "method": {"name": "r²SCAN+rVV10 without spin–orbit coupling or phonons, as the bare bands' conductivity masses, averaged over each edge's carriers at 300 K", "program": "The DFT code and BoltzTraP2 26.3.1", "known_error": "Without spin–orbit coupling, masses in compounds of Tl, Pb, Bi, Po or At can be far off, and in our tests on two lead chalcogenides were about four times the measured ones or more."}, "notes": ["A carrier's mass is the harmonic mean over directions.", "The distance to the next band is the least at one k-point, among the states within 0.1 eV of the edge.", "Spin–orbit coupling on its heavy atoms can change the masses markedly.", "Values are capped at 50 mₑ. A heavier mass is only rough, and the interpolation's noise can make it far too light.", "Coordinates of k are in the reciprocal axes of the conventional cell.", "The remaining notes are on the crystal's structure and ground state.", "Without spin–orbit coupling, the gap in r²SCAN+rVV10 of a halide of Tl or Pb is typically about 10% too narrow.", "With spin–orbit coupling a gap in r²SCAN+rVV10 is usually too narrow, so it needn't be nearer the real one than the gap without."], "structure": {"cell": {"a": 4.72, "c": 16.18}, "sites": [["Tl", "4e", 0, 0, 0.3648], ["Pb", "2a", 0, 0, 0], ["Cl", "4e", 0, 0, 0.1792], ["F", "4c", 0, 0.5, 0]], "relaxed_in": "r²SCAN+rVV10", "starting_structure": "a calculated one from the Alexandria database"}, "values": {"electron_mass_mₑ": 0.8, "electron_masses_by_direction_mₑ": {"in the ab plane": 0.94, "along c": 0.62}, "electron_density_of_states_mass_mₑ": 3.0, "effective_density_of_conduction_states_at_300_K_per_cm3": 1.3e+20, "conduction_bottom_at": "near k = (0.45, 0, 0.45)", "distance_to_the_next_conduction_band_eV": 0.14, "hole_mass_mₑ": 0.59, "hole_masses_by_direction_mₑ": {"in the ab plane": 0.39, "along c": "over 50"}, "hole_density_of_states_mass_mₑ": 1.5, "effective_density_of_valence_states_at_300_K_per_cm3": 4.5e+19, "valence_top_at": "zone-boundary point k = (0.5, 0.5, 0)", "distance_to_the_next_valence_band_eV": 2.03}, "ground_state": {"method": "r²SCAN+rVV10", "program": "dft", "energy_above_hull_meV_per_atom": 85, "magnetic_order": "none"}, "notes_on_the_results": {"notes": ["Holes, whose edge lies at the zone-boundary point k = (0.5, 0.5, 0): 0.39 mₑ in the ab plane and 86 along c, with a harmonic mean of 0.59. Their density-of-states mass, with all bands and valleys, is 1.47 mₑ. At the edge's own wavevector, the next band lies 2.16 eV lower. Among the states within 0.1 eV of the edge, that vertical distance falls to about 2.03 eV."]}, "run_times": {"this_property": ["r²SCAN+rVV10 single point with band energies, 2 runs (7 atoms, 75 k-points): 8 s (bands at 1 k-point) and 16 s (bands at 38 k-points) on 4 vCPUs (Intel Xeon).", "r²SCAN+rVV10 single point with band energies, 5 runs (7 atoms, 75 k-points): from 4 s (bands at 320 k-points) to 13 s (bands at 195 k-points) on 16 vCPUs, summing to 41 s.", "BoltzTraP2, band interpolation and Boltzmann transport (7 atoms, 3 bands, 632 irreducible k-points): 16 s on 4 vCPUs (AMD EPYC).", "Together these used 14 vCPU-minutes."]}}